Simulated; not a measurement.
{"formula": "Tl2NiCo3F12", "space_group": "C2/m", "property": "effective masses", "method": {"name": "r²SCAN+U without spin–orbit coupling or phonons, as the bare bands' conductivity masses, averaged over each edge's carriers at 300 K", "program": "The DFT code and BoltzTraP2 26.3.1"}, "notes": ["A carrier's mass is the harmonic mean over directions.", "The distance to the next band is the least at one k-point, among the states within 0.1 eV of the edge.", "A density-of-states mass is that of one band with both spins which would hold as many carriers.", "The moments are held in their order, which a real crystal may have lost at 300 K. Another order, even of nearly the same energy, can halve or double a heavy mass.", "Values are capped at 50 mₑ. A heavier mass is only rough, and the interpolation's noise can make it far too light.", "These masses can depend strongly on the U, and with the same U two codes differed by a quarter in one of our tests. Real carriers in such a crystal may hop as small polarons, which are left out.", "Coordinates of k are in the reciprocal axes of the conventional cell.", "The remaining notes are on the crystal's structure and ground state.", "In our tests on five chlorides and bromides, the gap in r²SCAN with a U was up to 1.5 eV too narrow. We have tested no fluoride, whose gap may be several eV too narrow.", "r²SCAN+U can choose the wrong magnetic order, or give one to a crystal that really has none.", "With a U, an order of the d orbitals can distort a crystal far more than it really does."], "caution": "Some of these results are doubtful; see the notes after them.", "structure": {"cell": {"a": 12.569, "b": 7.296, "c": 7.238, "beta": 125.04}, "sites": [["Tl", "4i", 0.3395, 0, 0.6454], ["Ni", "2a", 0, 0, 0], ["Co", "2c", 0, 0, 0.5], ["Co", "4e", 0.25, 0.25, 0], ["F", "4i", 0.0776, 0, 0.3277], ["F", "4i", 0.3193, 0, 0.0644], ["F", "8j", 0.1256, 0.1987, 0.0655], ["F", "8j", 0.1357, 0.194, 0.6924]], "relaxed_in": "r²SCAN+U (U = 2.4 eV on Ni and 2.3 eV on Co)", "starting_structure": "a calculated one from the Alexandria database"}, "values": {"electron_mass_mₑ": 9.7, "electron_masses_by_direction_mₑ": {"along b": 3.5, "at 12° from the normal to the ab plane": "over 50", "at 12° from a": "over 50"}, "electron_density_of_states_mass_mₑ": 7.7, "effective_density_of_conduction_states_at_300_K_per_cm3": 5.4e+20, "conduction_bottom_at": "zone-boundary point k = (1, 0, −0.5)", "distance_to_the_next_conduction_band_of_its_spin_eV": 0.04, "distance_to_the_conduction_bottom_of_the_other_spin_eV": 3.15, "hole_mass_mₑ": 34, "hole_masses_by_direction_mₑ": {"at 3° from c": 13, "at 3° from the normal to the bc plane": "over 50", "along b": "over 50"}, "hole_density_of_states_mass_mₑ": 13, "effective_density_of_valence_states_at_300_K_per_cm3": 1.2e+21, "valence_top_at": "zone-boundary point k = (1, 0, −0.5)", "distance_to_the_next_valence_band_of_its_spin_eV": 0.03, "distance_to_the_valence_top_of_the_other_spin_eV": 0.4}, "ground_state": {"method": "r²SCAN+U", "program": "dft", "energy_above_hull_meV_per_atom": 55, "magnetic_order": "ferrimagnetic"}, "notes_on_the_results": {"notes": ["Electrons, whose edge lies at the zone-boundary point k = (1, 0, −0.5): 3.48 mₑ along b, 69 at 12° from the normal to the ab plane and 150 at 12° from a, with a harmonic mean of 9.73. Their density-of-states mass, that of one band with both spins which would hold as many carriers as all their valleys do, is 7.74 mₑ. At the edge's own wavevector, the next band of its spin lies 0.13 eV higher. Among the states within 0.1 eV of the edge, that vertical distance falls to about 0.04 eV. The other spin's edge lies about 3.15 eV higher.", "Holes, whose edge lies at the zone-boundary point k = (1, 0, −0.5): 12.6 mₑ at 3° from c, 170 at 3° from the normal to the bc plane and 350 along b, with a harmonic mean of 34.2. Their density-of-states mass, that of one band with both spins which would hold as many carriers as all their valleys do, is 13.2 mₑ. At the edge's own wavevector, the next band of its spin lies 0.09 eV lower. Among the states within 0.1 eV of the edge, that vertical distance falls to about 0.03 eV. The other spin's edge lies about 0.40 eV lower.", "The gap of these bands, 0.77 eV, is well under HSE06's, 1.64, but HSE06 can overstate the gaps of such compounds, so either may be the nearer.", "The remaining notes are on the crystal's structure and ground state.", "The crystal's relaxation began in space group R-3m with 18 atoms in the primitive cell, and didn't keep that symmetry."], "on_the_method": {"known_error": "We have no test on magnets or on bands as narrow as its electrons' and holes', whose masses depend strongly on the functional and the U, and whose real carriers often hop as small polarons."}}, "run_times": {"this_property": ["r²SCAN+U single point with band energies, 4 runs (18 atoms, 5×5×5 k-mesh, spin-polarised): from 25 s (bands at 57 k-points) to 95 s (bands at 320 k-points) on 16 vCPUs (Intel Xeon), summing to 4.2 min.", "BoltzTraP2, band interpolation and Boltzmann transport (18 atoms, 7 bands, 313 irreducible k-points): 7 s on 4 vCPUs (AMD EPYC).", "Together these used 67 vCPU-minutes."]}}